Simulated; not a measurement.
{"formula": "Ni3Rh2Ga8", "space_group": "Cmmm", "property": "optical response and colour of a metal", "method": {"name": "r²SCAN", "program": "dft", "known_error": "In our tests on 21 metals, its reflectance near 633 nm missed the measured one by 4 percentage points in the median, but by 19 to 28 in copper, TiN and AuAl₂, and in an earlier test by 38 in VN."}, "notes": ["The spectrum is that of independent particles, without local fields or spin–orbit coupling. The free electrons' damping isn't calculated, but taken as 0.1 eV. The transitions between bands are smeared by 0.1 eV, and their lifetimes, which would smooth peaks and dips, are left out.", "A reflectance is a flat surface's at normal incidence, and the colour is that of its mirror reflection in daylight. They and ε are means over polarisations. The film is free-standing and has that mean ε, and the sunlight is AM1.5G. The sphere is far smaller than the wavelength, and a value for a range is a mean over photon energy. The dip is the lowest clear local minimum from 390 to 750 nm, and its place is only rough.", "The lowest plasmon is taken as the first energy at which ε₁ rises through zero with an ε₂ under 2, or under 5 if that zero is sharp. The strongest peak of energy loss can lie far higher. Over 8 eV ε₁ often grazes zero, so the plasmon can be many eV wide, and another zero could have counted. Its energy hasn't been tested against measurement."], "structure": {"cell": {"a": 8.063, "b": 11.625, "c": 4.079}, "sites": [["Ni", "2a", 0, 0, 0], ["Ni", "4h", 0.242, 0, 0.5], ["Rh", "4i", 0, 0.2433, 0], ["Ga", "4j", 0, 0.1273, 0.5], ["Ga", "4j", 0, 0.3819, 0.5], ["Ga", "8p", 0.2372, 0.3791, 0]], "relaxed_in": "r²SCAN", "starting_structure": "a calculated one from the Alexandria database"}, "values": {"unscreened_plasma_energy_of_free_electrons_eV": 4.77, "least_unscreened_plasma_energy_over_polarisations_eV": 4.13, "polarisation_of_plasmon_and_onset": "along c", "lowest_plasmon_eV": 15.22, "interband_onset_eV": null, "reflectance_percent": {"450 nm": 43, "550 nm": 50, "633 nm": 60, "650 nm": 63}, "permittivity_at_633_nm": {"ε1": -6.8, "ε2": 10}, "dip_in_reflectance": {"wavelength_nm": 470, "reflectance_percent": 43}, "interband_ε2": {"0.5 eV": 106, "0.75 eV": 62, "1 eV": 36, "1.25 eV": 26, "1.5 eV": 15, "2 eV": 10, "3 eV": 11, "5 eV": 7.2}, "plasmonic_quality_−ε1/ε2_at_633_nm": 0.66, "colour_CIELAB": {"L*": 77, "a*": 5, "b*": 8, "C*": 9}, "sunlight_absorbed_by_an_opaque_piece_percent": 33, "daylight_through_a_10_nm_film_percent": 38, "width_of_hyperbolic_range_eV": 0.0, "absorption_of_a_small_sphere_in_water_um2_per_um3": {"400 to 700 nm": 22, "700 to 1350 nm": 4.0}, "mean_interband_ε2_from_800_to_2500_nm": 43}, "ground_state": {"method": "r²SCAN", "program": "dft", "energy_above_hull_meV_per_atom": 79, "magnetic_order": "none"}, "notes_on_the_results": {"notes": ["The free electrons' plasma energy is 4.77 eV (4.4 along a, 4.1 along b and 5.6 along c). The plasmon is given for light polarised along c, where the crystal conducts best. That polarisation's ε₁ first rises through zero at 2.61 eV, but with an ε₂ of 9.9 that is too damped to count as a plasmon. The lowest zero that is sharp, or has little loss, is the plasmon at 15.22 eV.", "For light polarised along c, the ε₂ of the transitions between bands is already over 1 at 0.3 eV, the lowest energy that is looked at, so no onset is given. A clear window, in which it stays under 1 just above the plasmon, is looked for only where the plasmon lies under 5 eV.", "The absorption of a small sphere of it in water has no strong, clear peak between 0.5 and 5 eV, but rises to 62 μm² per μm³ by 5 eV. The sphere's plasmon needs ε₁ near −3.5 and a small ε₂.", "From 3.07 eV to 3.81 eV, ε₁ is negative for one polarisation and positive for another, and that is the widest of several such stretches. But to count as hyperbolic it has to be larger in size than ε₂ in both, and no such range is 0.05 eV wide. Within that stretch it comes nearest at 3.40 eV, where ε is −1.1 + 11i along a, 0.74 + 11i along b and −0.30 + 12i along c."]}, "run_times": {"this_property": ["r²SCAN single point with independent-particle optics (13 atoms, 324 k-points, 183 bands, k·p interpolation between the k-points): 3.9 min on 4 vCPUs (Intel Xeon)."]}}